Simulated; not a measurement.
{"formula": "Fe3O4", "space_group": "Imma", "property": "a calculation that gave no result", "of": {"calculation": "a core-hole calculation", "settings": {"element": "Fe", "functional": "hse06"}}, "method": {"name": "a core-hole calculation in HSE06, for the crystal as relaxed in r²SCAN+U (U = 2.5 eV on Fe)", "program": "dft"}, "notes": ["The remaining notes are on the crystal's structure and ground state.", "In our tests on oxides, the gap in r²SCAN with a U missed measured ones by 0.5 eV on average, and was about as often too wide as too narrow.", "r²SCAN+U can choose the wrong magnetic order, or give one to a crystal that really has none.", "With a U, an order of the d orbitals can distort a crystal far more than it really does."], "structure": {"cell": {"a": 5.914, "b": 5.979, "c": 8.506}, "sites": [["Fe", "4a", 0, 0, 0], ["Fe", "4c", 0.25, 0.25, 0.25], ["Fe", "4e", 0, 0.25, 0.6309], ["O", "8h", 0, 0.0041, 0.2382], ["O", "8i", 0.2358, 0.25, 0.9982]], "relaxed_in": "r²SCAN+U (U = 2.5 eV on Fe)", "starting_structure": "a measured one from the Crystallography Open Database"}, "ground_state": {"method": "r²SCAN+U", "program": "dft", "energy_above_hull_meV_per_atom": 0, "magnetic_order": "ferrimagnetic"}, "notes_on_the_results": {"notes": ["The DFT code gave no binding energy, since with the hole the supercell's moments or occupations changed by more than it allows for a hole.", "The remaining notes are on the crystal's structure and ground state.", "The crystal's relaxation began in space group Fd-3m with 14 atoms in the primitive cell, and didn't keep that symmetry."]}, "run_times": {"this_calculation": ["HSE06 single point (14 atoms, 64 k-points, spin-polarised): 15 min on 16 vCPUs (AMD EPYC).", "PBEsol+U DFPT permittivity and Born charges with their ground state (14 atoms, 200 k-points, 480-point k-mesh for the field's response in a reduced basis, spin-polarised): 3.5 min on 32 vCPUs (AMD EPYC).", "pydefect, image-charge correction: 2 s on 4 vCPUs (Intel Xeon).", "HSE06 ΔSCF core-level binding energy from a ground state and a core-hole run (56 atoms, 16 k-points, spin-polarised): 4.3 h on 32 vCPUs (AMD EPYC).", "HSE06 ΔSCF core-level binding energy from a ground state and a core-hole run, with its final state rejected (56 atoms, 16 k-points, spin-polarised): 4.4 h on 32 vCPUs (AMD EPYC).", "Together these used 287 vCPU-hours."]}}